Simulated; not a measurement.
{"film": "amorphous In–Ga oxide (In:Ga = 1:2)", "defect": "an oxygen vacancy", "method": "Plane-wave PAW DFT in VASP 6.6.1, with the potentials In_d, Ga_d_GW, Zn, O and H, at 450 eV, in a periodic amorphous cell of about 72 metal atoms, made self-consistent at the one k-point (¼, ¼, ¼). Each run begins with a rough one in PBEsol, which in a charged cell gives a BRMIX warning, as it starts from neutral atoms. Every run is a single point at a structure that r²SCAN relaxed in our DFT code, in a cell that a learned potential had quenched. A defect's structure is a minimum from a search about one site. It needn't be the lowest there, nor its charge the stable one. The cell has one defect for about 100 O, and a uniform background cancels any charge. Its O are matched to the perfect film's by the least movement, which also names any vacant site, and a distance from the defect is from the nearest of that site and its H. The O K edge is the absorption of X-rays by one O's 1s electron, in the dipole approximation, as the mean of three polarisations. The cell is made self-consistent, without spin, with a whole 1s electron or half of one taken from that O and from the cell, in the meta-GGA r²SCAN or LAK. With that density held, the empty levels are found at four special k-points. A line's energy is its level, plus the cost in total energy of the whole hole in the same functional, plus one constant for each method, which puts crystalline ZnO's highest peak at 537.6 eV, the median of seven published spectra, which span 1.1 eV. Lines are Gaussians, 1 eV wide at half height, and there are no vibrations or excitations of a second electron. Everything is for 528 to 548 eV. The edge is where the cross-section first reaches 0.25 Mb, the mean energy is weighted by it, and a peak is a maximum that stands out by 3% of the highest. An initial-state shift is the depth of r²SCAN's 1s level with no hole, less the mean in the perfect cell. For that, the levels of the half of the atoms that lie furthest from the defect are aligned with the perfect cell's. The O is the hydroxyl's, or at a vacancy the one within 4 Å whose level the vacancy changes most, up or down. It's compared with the O at the same site of the perfect film. A film's spectrum would be the mean over all its O. The initial-state shifts aren't corrected for the charged defect's periodic images or background. In, Ga and Zn count as bonded to O within 2.65, 2.35 and 2.5 Å, and to H within 2.45, 2.2 and 2.25, and H to O within 1.3.", "film's_making": "The film is modelled by 8 cubic, periodic and stoichiometric cells of 180 atoms, with no surface and no hydrogen of their own. A learned potential cooled each from a melt, at 10 K/ps from 1,900 to 700 K, at no pressure. r²SCAN relaxed the cells to zero pressure, though a cube keeps a shear stress of about 1 GPa, and aged them: it put a vacancy (neutral, and +2) or a proton at each O, or a hydride beside each metal atom, relaxed, undid that and relaxed again, and kept any form that was over 0.04 eV lower with no O–O or metal–metal bond. A wider search can still find lower ones. A sputtered or ALD film isn't made so, and its structure may differ.", "known_errors": "At three sites in r²SCAN with a whole hole, a 3×3×3 mesh in place of the four k-points changed the cross-section by 1% on average, and moved the edge and peaks by at most 0.1 eV, though a faint peak can come or go. No larger cell was tried, and no second code has repeated a spectrum.", "lab_check": "Six measured peaks of crystalline β-Ga₂O₃, In₂O₃ and Mg(OH)₂ were compared with our nearest ones. On the scale that we had fixed beforehand, from the highest peaks of ZnO and MgO, r²SCAN's with a whole hole were 1.0 eV off on average, or 30% of the peaks' spacing, which misses our bar of 15%. That matched different peaks of MgO, so after seeing the spectra we set the scale here on ZnO alone. On it the miss is 0.5 eV (15%) with a whole hole in either functional, which is no fresh test. Half a hole does as well on the oxides, but gives no separate first peak in the hydroxide. The heights weren't checked, and we found no measured spectrum of a film like these or of a defect.", "series": "O K edges: oxygen vacancies in amorphous In–Ga oxide (In:Ga = 1:2)", "cell": {"name": "cell 4, site 120", "atoms_with_no_defect": "In24 Ga48 O108", "side_Å": 13.1, "film's_density_g/cm³": 5.82}, "charge": "+2", "metals_about_the_vacant_site_in_the_perfect_film": "Ga3", "atoms_within_4_Å_of_the_defect_or_described_below,_by_their_numbers_in_this_cell,_xyz_in_Å": "the vacant site: 0.00 0.00 0.00; Ga 32: 0.16 1.20 1.83; O 142: 1.79 1.46 0.93; O 165: 2.20 -1.14 -0.28; Ga 57: 2.40 0.67 -0.56; Ga 48: 0.90 -2.40 0.21; O 124: 1.34 1.49 -1.85; O 77: -1.61 0.68 2.25; O 168: -0.93 2.64 0.79; O 86: 1.03 -0.59 2.69; O 162: -0.48 -2.59 1.43; Ga 37: 0.08 0.76 -3.00; O 92: -1.03 -0.75 -2.84; O 151: 0.12 -2.80 -1.41; Ga 51: -1.61 -2.18 -1.74; O 103: -3.22 0.36 -0.19; Ga 39: -2.63 1.78 0.93; O 152: -1.24 1.94 -2.39; O 148: -2.58 -2.58 -0.21; Ga 63: -2.90 1.26 -1.85; Ga 49: 0.02 -2.07 3.14; O 130: 0.81 2.25 3.15", "about_this_form": ["The film doesn't go back once this defect is undone, so its changes include a lasting rearrangement."], "O": "atom 162", "is": "the most changed O within 4 Å", "neighbours_(and_how_many_O_each_metal_has)": "Ga at 1.85 Å (4 O), Ga at 1.86 Å (4 O), Ga at 1.96 Å (5 O)", "from_the_defect_Å": 3.0, "in_the_perfect_film": "Ga at 1.84 Å (4 O), Ga at 1.92 Å (5 O), Ga at 1.98 Å (6 O)", "moved_from_there_Å": 0.05, "initial-state_shift_in_r²SCAN_eV": 0.48, "of_which_the_change_from_the_perfect_film_eV": 0.74, "absorption_in_the_perfect_film": {"cross-section_in_Mb_at_every_0.5_eV_from_528_eV": {"r²SCAN, whole hole": "0.00 0.00 0.00 0.00 0.00 0.00 0.01 0.04 0.09 0.17 0.33 0.62 0.99 1.27 1.14 0.97 0.91 0.83 0.78 0.76 0.70 0.63 0.63 0.66 0.68 0.66 0.67 0.60 0.47 0.39 0.38 0.41 0.43 0.44 0.44 0.43 0.40 0.35 0.33 0.32 0.31", "r²SCAN, half a hole": "0.00 0.00 0.00 0.00 0.00 0.01 0.03 0.06 0.09 0.16 0.26 0.39 0.66 1.03 1.18 1.09 0.99 0.97 0.96 0.94 0.88 0.82 0.79 0.81 0.82 0.84 0.90 0.80 0.63 0.54 0.53 0.51 0.50 0.54 0.56 0.53 0.46 0.41 0.38 0.37 0.39", "LAK, whole hole": "0.00 0.00 0.00 0.00 0.00 0.00 0.01 0.05 0.10 0.17 0.34 0.64 1.00 1.25 1.18 1.03 0.88 0.77 0.74 0.70 0.63 0.58 0.60 0.63 0.64 0.62 0.63 0.57 0.47 0.40 0.39 0.42 0.43 0.43 0.43 0.41 0.38 0.34 0.32 0.30 0.30"}, "peaks_in_eV_(and_Mb)": {"r²SCAN, whole hole": "534.6 (1.28), 539.9 (0.68), 545.1 (0.44)", "r²SCAN, half a hole": "535.0 (1.18), 541.0 (0.90), 545.0 (0.56)", "LAK, whole hole": "534.6 (1.26), 539.8 (0.64), 544.1 (0.43)"}, "edge_eV": {"r²SCAN, whole hole": 532.8, "r²SCAN, half a hole": 532.95, "LAK, whole hole": 532.77}, "mean_energy_eV": {"r²SCAN, whole hole": 538.92, "r²SCAN, half a hole": 539.39, "LAK, whole hole": 538.87}}, "absorption_with_the_defect": {"cross-section_in_Mb_at_every_0.5_eV_from_528_eV": {"r²SCAN, whole hole": "0.00 0.00 0.00 0.00 0.00 0.00 0.00 0.03 0.10 0.25 0.39 0.56 0.77 0.98 1.19 1.16 1.06 1.02 0.90 0.74 0.67 0.65 0.66 0.65 0.56 0.54 0.54 0.53 0.51 0.44 0.39 0.36 0.32 0.28 0.28 0.29 0.36 0.46 0.54 0.52 0.44", "r²SCAN, half a hole": "0.00 0.00 0.00 0.00 0.00 0.00 0.01 0.03 0.10 0.20 0.32 0.45 0.55 0.72 1.00 1.14 1.17 1.20 1.11 0.99 0.92 0.88 0.87 0.80 0.73 0.72 0.70 0.70 0.64 0.57 0.53 0.45 0.38 0.34 0.34 0.38 0.45 0.54 0.60 0.54 0.47", "LAK, whole hole": "0.00 0.00 0.00 0.00 0.00 0.00 0.01 0.05 0.15 0.28 0.40 0.58 0.78 0.97 1.16 1.15 1.06 0.99 0.84 0.70 0.63 0.62 0.63 0.61 0.53 0.50 0.50 0.50 0.48 0.42 0.38 0.36 0.32 0.28 0.27 0.29 0.36 0.46 0.53 0.50 0.42"}, "peaks_in_eV_(and_Mb)": {"r²SCAN, whole hole": "535.2 (1.21), 547.1 (0.54)", "r²SCAN, half a hole": "536.4 (1.20), 547.0 (0.60)", "LAK, whole hole": "535.2 (1.18), 547.1 (0.54)"}, "edge_eV": {"r²SCAN, whole hole": 532.49, "r²SCAN, half a hole": 532.73, "LAK, whole hole": 532.37}, "mean_energy_eV": {"r²SCAN, whole hole": 538.96, "r²SCAN, half a hole": 539.39, "LAK, whole hole": 538.9}}, "change_from_the_perfect_film_eV": {"edge": {"r²SCAN, whole hole": -0.31, "r²SCAN, half a hole": -0.22, "LAK, whole hole": -0.39}, "mean energy": {"r²SCAN, whole hole": 0.04, "r²SCAN, half a hole": 0.0, "LAK, whole hole": 0.03}}, "run_times": ["r²SCAN ground state, with core levels and field gradients, in VASP, 2 runs (179 to 180 atoms): 648 to 738 s each on 16 vCPUs (AMD EPYC, Intel Xeon).", "r²SCAN single point with a core hole, and its absorption at that density, in VASP, 2 runs (179 to 180 atoms): 1,845 to 2,033 s each on 16 vCPUs (AMD EPYC, Intel Xeon).", "r²SCAN single point with half a core hole, and its absorption at that density, in VASP, 2 runs (179 to 180 atoms): 2,387 to 3,551 s each on 16 vCPUs (AMD EPYC).", "LAK single point with a core hole, and its absorption at that density, in VASP, 2 runs (179 to 180 atoms): 2,539 to 2,706 s each on 16 vCPUs (AMD EPYC, Intel Xeon).", "LAK ground state, with core levels and field gradients, in VASP, 2 runs (179 to 180 atoms): 792 to 1,160 s each on 16 vCPUs (AMD EPYC, Intel Xeon)."]}